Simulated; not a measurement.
{"formula": "NiH4I2O10·6H2O", "space_group": "P2_1/c", "property": "orbital make-up of the electronic states", "method": {"name": "r²SCAN+rVV10, with Löwdin's projections of the states", "program": "our DFT code", "known_error": "In our tests on 61 crystals, our DFT code and VASP agreed within 0.05 eV on a centre and 1 point on a share nine times in ten, but another choice of orbitals often changes a share by 10 to 60% of itself, and typically moves a centre by 0.1 eV, or by 0.3 for an early metal's d and 0.7 for a metal's p."}, "notes": ["Our DFT code projects the states on free atoms' orbitals, made orthogonal by Löwdin's method, and our own script averages over energy, so counts and shares are approximate.", "A shell's centre is the mean energy of the middle 80% of its filled states, over all its element's atoms, and its marks are the means around their 10% and 90% points. Its count includes its share of the bonds, so a formally empty shell has one too.", "What a shell has below the lowest energy that is counted, as in the 2s bands of N, O and F, is left out, so its count can be short.", "Energies are from the valence-band top, and states are counted down to −12 eV. A shell may have gaps between its marks, so its centre is a mean and needn't be a level. Weight in a distant band can pull a mark far out, and the centre too.", "The shares of the highest filled and the lowest empty state are means over any states that are degenerate with them. Those within 0.3 eV can differ, since a flatter band nearby can outweigh that state.", "The rest of the states lies in shells that aren't named, such as most elements' outer s, or in no orbital, as between the atoms. Most metals' empty p shells aren't projected on, so their neighbours' counts and shares take in part of that weight.", "These states are calculated without spin–orbit coupling, which would split I 5p.", "The remaining notes are on the crystal's structure and ground state.", "Without a U, the gap in r²SCAN+rVV10 of a compound with moments on an open d shell can be several times too narrow.", "r²SCAN+rVV10 can choose the wrong magnetic order, or give one to a crystal that really has none."], "caution": "The crystal's structure or ground state is in some doubt; see the notes after the results.", "values": {"filled_shells": {"Ni 3d": {"electrons_per_atom": 8.2, "centre_eV": -1.0, "lower_mark_eV": -4.4, "upper_mark_eV": -0.1}, "H 1s": {"electrons_per_atom": 0.3, "centre_eV": -7.72, "lower_mark_eV": -8.9, "upper_mark_eV": -4.9}, "I 5p": {"electrons_per_atom": 1.5, "centre_eV": -7.61, "lower_mark_eV": -9.1, "upper_mark_eV": -5.0}, "O 2p": {"electrons_per_atom": 4.9, "centre_eV": -4.15, "lower_mark_eV": -8.2, "upper_mark_eV": -1.9}}, "shares_within_0.3_eV_of_the_valence_band_top_percent": {"Ni 3d": 83, "O 2p": 15, "the rest": 1}, "shares_within_0.3_eV_of_the_conduction_band_bottom_percent": {"O 2p": 54, "H 1s": 7, "I 5p": 1, "the rest": 38}, "shares_of_the_highest_filled_state_percent": {"Ni 3d": 88, "O 2p": 11, "the rest": 1}, "shares_of_the_lowest_empty_state_percent": {"O 2p": 50, "H 1s": 10, "I 5p": 1, "the rest": 39}, "other_spins_edge_below_the_valence_band_top_eV": 0.28, "other_spins_edge_above_the_conduction_band_bottom_eV": 0.0, "top_and_bottom_have_opposite_spins": true}, "structure": {"cell": {"a": 10.708, "b": 5.311, "c": 11.534, "beta": 112.2}, "sites": [["Ni", "2a", 0, 0, 0], ["H", "4e", 0.0408, 0.1424, 0.2277], ["H", "4e", 0.1171, 0.6599, 0.3455], ["H", "4e", 0.111, 0.545, 0.0871], ["H", "4e", 0.1864, 0.2297, 0.4709], ["H", "4e", 0.2046, 0.7349, 0.6557], ["H", "4e", 0.2457, 0.1562, 0.1071], ["H", "4e", 0.3641, 0.5761, 0.393], ["H", "4e", 0.4772, 0.6479, 0.6735], ["I", "4e", 0.3768, 0.0259, 0.3753], ["O", "4e", 0.0303, 0.6712, 0.354], ["O", "4e", 0.1091, 0.7156, 0.1183], ["O", "4e", 0.1641, 0.2315, 0.0454], ["O", "4e", 0.2172, 0.1707, 0.3476], ["O", "4e", 0.3114, 0.7132, 0.412], ["O", "4e", 0.3556, 0.5744, 0.7184], ["O", "4e", 0.4383, 0.1071, 0.5572], ["O", "4e", 0.4437, 0.1513, 0.853]], "relaxed_in": "r²SCAN+rVV10", "starting_structure": "a calculated one from the Materials Cloud three-dimensional crystals database, as copied in the data set Massive Atomic Diversity"}, "ground_state": {"method": "r²SCAN+rVV10", "program": "our DFT code", "energy_above_hull_meV_per_atom": 26, "magnetic_order": "ferromagnetic", "kind_of_order_is_decided_in_this_method": false}, "notes_on_the_results": {"notes": ["The remaining notes are on the crystal's structure and ground state.", "The magnetic order is undecided, since the lowest states are too close to rank with confidence."]}, "run_times": {"this_property": ["Our DFT code, r²SCAN+rVV10 single point with density of states (70 atoms, 45 k-points, 396-point k-mesh for the density of states, spin-polarised): 9.5 min on 16 vCPUs (Intel Xeon)."]}}